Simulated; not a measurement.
{"formula": "C10H6Cl4GaNSe2", "space_group": "P-1", "property": "orbital make-up of the electronic states", "method": {"name": "r²SCAN+rVV10, with Löwdin's projections of the states", "program": "our DFT code", "known_error": "In our tests on 61 crystals, our DFT code and VASP agreed within 0.05 eV on a centre and 1 point on a share nine times in ten, but another choice of orbitals often changes a share by 10 to 60% of itself, and typically moves a centre by 0.1 eV, or by 0.3 for an early metal's d and 0.7 for a metal's p."}, "notes": ["Our DFT code projects the states on free atoms' orbitals, made orthogonal by Löwdin's method, and our own script averages over energy, so counts and shares are approximate.", "A shell's centre is the mean energy of the middle 80% of its filled states, over all its element's atoms, and its marks are the means around their 10% and 90% points. Its count includes its share of the bonds, so a formally empty shell has one too.", "What a shell has below the lowest energy that is counted, as in the 2s bands of N, O and F, is left out, so its count can be short.", "Energies are from the valence-band top, and states are counted down to −12 eV, or −17 for Ga 4s. A shell may have gaps between its marks, so its centre is a mean and needn't be a level. Weight in a distant band can pull a mark far out, and the centre too.", "The shares of the highest filled and the lowest empty state are means over any states that are degenerate with them. Those within 0.3 eV can differ, since a flatter band nearby can outweigh that state.", "The rest of the states lies in shells that aren't named, such as most elements' outer s, or in no orbital, as between the atoms.", "These states are calculated without spin–orbit coupling, which would split Se 4p."], "caution": "The crystal's structure or ground state is in some doubt; see the notes after the results.", "values": {"filled_shells": {"N 2p": {"electrons_per_atom": 3.5, "centre_eV": -4.17, "lower_mark_eV": -8.3, "upper_mark_eV": -1.7}, "H 1s": {"electrons_per_atom": 0.7, "centre_eV": -5.63, "lower_mark_eV": -9.7, "upper_mark_eV": -3.0}, "Ga 4s": {"electrons_per_atom": 0.9, "centre_eV": -8.55, "lower_mark_eV": -15.2, "upper_mark_eV": -5.7}, "Ga 4p": {"electrons_per_atom": 0.9, "centre_eV": -3.29, "lower_mark_eV": -3.8, "upper_mark_eV": -2.6}, "C 2p": {"electrons_per_atom": 2.8, "centre_eV": -4.87, "lower_mark_eV": -9.6, "upper_mark_eV": -1.1}, "Se 4p": {"electrons_per_atom": 3.4, "centre_eV": -3.55, "lower_mark_eV": -7.2, "upper_mark_eV": -1.0}, "Cl 3p": {"electrons_per_atom": 5.4, "centre_eV": -2.06, "lower_mark_eV": -4.1, "upper_mark_eV": -1.2}}, "shares_within_0.3_eV_of_the_valence_band_top_percent": {"C 2p": 87, "Se 4p": 6, "N 2p": 4, "Cl 3p": 2, "the rest": 1}, "shares_within_0.3_eV_of_the_conduction_band_bottom_percent": {"Se 4p": 43, "C 2p": 34, "N 2p": 20, "Cl 3p": 2, "the rest": 2}, "shares_of_the_highest_filled_state_percent": {"C 2p": 89, "Se 4p": 4, "N 2p": 3, "Cl 3p": 2, "the rest": 1}, "shares_of_the_lowest_empty_state_percent": {"Se 4p": 47, "C 2p": 33, "N 2p": 16, "Cl 3p": 2, "the rest": 2}}, "structure": {"cell": {"a": 7.485, "b": 9.76, "c": 10.176, "alpha": 100.22, "beta": 104.69, "gamma": 94.38}, "sites": [["N", "2i", 0.0676, 0.3714, 0.4894], ["H", "2i", 0.0676, 0.8969, 0.1907], ["H", "2i", 0.2052, 0.6827, 0.2299], ["H", "2i", 0.2668, 0.326, 0.7233], ["H", "2i", 0.3878, 0.6667, 0.465], ["H", "2i", 0.3953, 0.1047, 0.7549], ["H", "2i", 0.438, 0.8674, 0.6615], ["Ga", "2i", 0.3769, 0.2928, 0.091], ["C", "2i", 0.1037, 0.1359, 0.3874], ["C", "2i", 0.136, 0.2518, 0.503], ["C", "2i", 0.1495, 0.8919, 0.2938], ["C", "2i", 0.1767, 0.0083, 0.4043], ["C", "2i", 0.2251, 0.771, 0.3156], ["C", "2i", 0.2433, 0.2375, 0.6374], ["C", "2i", 0.2823, -0.001, 0.54], ["C", "2i", 0.3125, 0.1155, 0.6538], ["C", "2i", 0.3285, 0.7621, 0.4486], ["C", "2i", 0.3562, 0.874, 0.5589], ["Se", "2i", 0.0384, 0.8359, 0.7804], ["Se", "2i", 0.0691, 0.6122, 0.6741], ["Cl", "2i", 0.1239, 0.3562, 0.974], ["Cl", "2i", 0.3244, 0.0673, 0.0864], ["Cl", "2i", 0.3833, 0.677, 0.9907], ["Cl", "2i", 0.4412, 0.4148, 0.3039]], "relaxed_in": "r²SCAN+rVV10", "starting_structure": "a measured one from the Crystallography Open Database"}, "ground_state": {"method": "r²SCAN+rVV10", "program": "our DFT code", "energy_above_hull_meV_per_atom": 221, "magnetic_order": "none"}, "notes_on_the_results": {"notes": ["The remaining notes are on the crystal's structure and ground state.", "Its volume ends 6% smaller than in the measured structure from which it began. The calculation leaves out thermal and zero-point expansion.", "In our tests on crystals of molecules, so narrow a gap in r²SCAN+rVV10 was typically 25 to 40% narrower than HSE06's, which may itself be too narrow."]}, "run_times": {"this_property": ["Our DFT code, r²SCAN+rVV10 single point with density of states (48 atoms, 36 k-points, 288-point k-mesh for the density of states): 1.9 min on 16 vCPUs (AMD EPYC)."]}}